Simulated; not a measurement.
{"film": "amorphous In–Ga–Zn oxide (In:Ga:Zn = 2:1:1)", "defect": "an oxygen vacancy", "method": "Plane-wave PAW DFT in VASP 6.6.1, with the potentials In_d, Ga_d_GW, Zn, O and H, at 450 eV, in a periodic amorphous cell of about 72 metal atoms, made self-consistent at the one k-point (¼, ¼, ¼). Each run begins with a rough one in PBEsol, which in a charged cell gives a BRMIX warning, as it starts from neutral atoms. Every run is a single point at a structure that r²SCAN relaxed in our DFT code, in a cell that a learned potential had quenched. A defect's structure is a minimum from a search about one site. It needn't be the lowest there, nor its charge the stable one. The cell has one defect for about 100 O, and a uniform background cancels any charge. Its O are matched to the perfect film's by the least movement, which also names any vacant site, and a distance from the defect is from the nearest of that site and its H. r²SCAN and LAK are meta-GGAs, and HSE06 is a screened hybrid. A hyperfine coupling, as ESR or ENDOR sees it, is between the cell's one unpaired electron and a nucleus, with the atoms at rest, scalar relativity and no spin–orbit coupling. It has an isotropic (Fermi contact) part and a dipolar one, and its principal values include both. The core's polarisation is included for O, and left out for the metals. The nuclear g-factors are 5.586 for ¹H, −0.758 for ¹⁷O, 1.231 for ¹¹⁵In, 1.344 for ⁶⁹Ga and 0.350 for ⁶⁷Zn, from PySCF's table. An atom's spin is that within its own sphere, so the atoms' spins add up to less than one, and H's small sphere holds only about 37% of a neutral H atom's. The spread is the share of the atoms over which the spin lies, by the participation ratio of their spins' sizes. The pattern's standard deviation is that in field of all the ESR lines together, resolved splittings included, from the couplings of all the cell's In, Ga and H, taken as those isotopes, over all directions, at a g of 2 and in a much greater field. It isn't one line's width, and where one nucleus gives most of it, ESR may see separate lines. In, Ga and Zn count as bonded to O within 2.65, 2.35 and 2.5 Å, and to H within 2.45, 2.2 and 2.25, and H to O within 1.3.", "film's_making": "The film is modelled by 8 cubic, periodic and stoichiometric cells of 171 atoms, with no surface and no hydrogen of their own. A learned potential cooled each from a melt, at 10 K/ps from 1,900 to 700 K, at no pressure. r²SCAN relaxed the cells to zero pressure, though a cube keeps a shear stress of about 1 GPa, and aged them: it put a vacancy (neutral, and +2) or a proton at each O, or a hydride beside each metal atom, relaxed, undid that and relaxed again, and kept any form that was over 0.04 eV lower with no O–O or metal–metal bond. A wider search can still find lower ones. A sputtered or ALD film isn't made so, and its structure may differ.", "known_errors": "Such a form is almost never the stable one, and many sites have none. Of about 2,100, 99% lay over the mean of the two neighbouring charges in HSE06, and a neutral H atom by 1.7 to 3.2 eV. In eight small radicals in r²SCAN, each element's largest principal values were on average within 3% of those of PySCF with all electrons. In another, whose spin lies in a p orbital of O, r²SCAN's isotropic part there was 50% too large, and HSE06's 4%. At a Zn with spin in its d shell, the core's term that is left out can exceed the isotropic coupling. In six defects' cells in r²SCAN, four k-points moved the largest isotropic coupling by at most 3%, though in three the gap closed, so a larger cell, which wasn't tried, might not hold the electron so. LAK's and HSE06's values are at r²SCAN's structure, and would differ at their own. No second code has repeated a film.", "lab_check": "Against the largest principal values at ten nuclei, of interstitial Zn in ZnSe, H in CaF₂, muonium in MgO and the radicals ZnH, GaO and InO, HSE06's median miss was 5%, with eight within 30%, which passes our bars of 15% and three quarters. r²SCAN's was 5%, and LAK's 6%. But the only Ga and In among them, in GaO and InO, were 46 and 68% too small in HSE06, 30 and 44% in r²SCAN, and 10 and 12% in LAK. We found no measured coupling of a vacancy, or in a film.", "series": "Hyperfine couplings: oxygen vacancies in amorphous In–Ga–Zn oxide (In:Ga:Zn = 2:1:1)", "cell": {"name": "cell 3, site 140", "atoms_with_no_defect": "In36 Ga18 Zn18 O99", "side_Å": 13.0, "film's_density_g/cm³": 6.1}, "charge": "+1", "metals_about_the_vacant_site_in_the_perfect_film": "GaZn2", "atoms_within_4_Å_of_the_defect_or_described_below,_by_their_numbers_in_this_cell,_xyz_in_Å": "the vacant site: 0.00 0.00 0.00; Ga 38: -0.76 -0.12 -1.64; Zn 67: 0.87 1.76 -0.01; O 143: 2.49 0.85 -0.17; Zn 57: 2.61 -0.99 0.38; O 129: -2.41 -1.09 -1.22; O 155: 1.38 -2.11 1.49; O 132: -0.04 -1.56 -2.58; Zn 60: 0.03 -1.30 2.73; O 79: -1.30 -2.25 1.67; O 99: -1.40 1.25 -2.69; O 152: 0.76 2.71 1.74; Zn 55: -2.84 -1.62 0.70; O 108: 0.16 3.24 -0.94; O 109: -0.47 0.47 3.37; Ga 45: 0.26 -3.42 0.69; In 21: 1.48 1.25 3.26; Ga 39: -1.31 2.99 -1.97; O 167: -2.23 2.52 1.82; Zn 54: -1.57 -2.80 -2.09; O 107: -1.03 -3.78 -0.61; In 22: -2.43 1.12 -4.60; In 29: 0.58 -1.09 -4.64", "electrons": "one more than O²⁻, OH⁻, H⁻ and H₂ need", "spin's_spread": {"r²SCAN": 0.032, "LAK": 0.033, "HSE06": 0.028}, "atom_with_the_most_spin_in_its_sphere": {"r²SCAN": "Ga 38", "LAK": "Ga 38", "HSE06": "Ga 38"}, "nuclei,_which_are_any_H_and_the_atoms_with_the_most_spin_or_contact_density": [{"nucleus": "⁶⁹Ga of atom 38", "neighbours": "O at 1.84, 1.86 and 1.95 Å; nearest metal Zn at 2.83 Å", "from_the_defect_Å": 1.81, "in_the_perfect_film": "O at 1.81, 1.83, 1.88 and 1.94 Å; nearest metal Zn at 2.76 Å", "moved_from_there_Å": 0.15, "spin_in_s,_p_and_d": {"r²SCAN": "0.116 0.121 0.004", "LAK": "0.118 0.116 0.003", "HSE06": "0.121 0.125 0.007"}, "isotropic_coupling_MHz": {"r²SCAN": 2224, "LAK": 2303, "HSE06": 2304}, "principal_values_MHz": {"r²SCAN": [2147, 2149, 2376], "LAK": [2223, 2224, 2462], "HSE06": [2224, 2225, 2463]}}, {"nucleus": "¹⁷O of atom 132", "neighbours_(and_how_many_O_each_metal_has)": "Ga at 1.86 Å (3 O), Zn at 2.02 Å (4 O), In at 2.20 Å (6 O), Zn at 2.37 Å (6 O)", "from_the_defect_Å": 3.02, "in_the_perfect_film": "Ga at 1.88 Å (4 O), Zn at 2.06 Å (4 O), Zn at 2.10 Å (4 O), In at 2.25 Å (6 O)", "moved_from_there_Å": 0.06, "spin_in_s,_p_and_d": {"r²SCAN": "0.005 0.056 0.000", "LAK": "0.005 0.061 0.000", "HSE06": "0.005 0.055 0.000"}, "isotropic_coupling_MHz": {"r²SCAN": -40.1, "LAK": -42.7, "HSE06": -38.6}, "principal_values_MHz": {"r²SCAN": [-28.7, -28.8, -63.0], "LAK": [-31.1, -31.4, -65.6], "HSE06": [-27.2, -27.4, -61.2]}}, {"nucleus": "¹⁷O of atom 99", "neighbours_(and_how_many_O_each_metal_has)": "Ga at 1.84 Å (3 O), Ga at 1.89 Å (4 O), In at 2.18 Å (6 O)", "from_the_defect_Å": 3.28, "in_the_perfect_film": "Ga at 1.83 Å (4 O), Ga at 1.89 Å (4 O), In at 2.23 Å (6 O)", "moved_from_there_Å": 0.16, "spin_in_s,_p_and_d": {"r²SCAN": "0.005 0.054 0.000", "LAK": "0.005 0.057 0.000", "HSE06": "0.005 0.054 0.000"}, "isotropic_coupling_MHz": {"r²SCAN": -43.0, "LAK": -45.8, "HSE06": -44.1}, "principal_values_MHz": {"r²SCAN": [-31.5, -32.1, -65.6], "LAK": [-34.9, -35.1, -67.5], "HSE06": [-32.4, -33.2, -66.7]}}, {"nucleus": "⁶⁷Zn of atom 67", "neighbours": "O at 1.87, 1.88 and 1.99 Å; nearest metal Ga at 2.98 Å", "from_the_defect_Å": 1.96, "in_the_perfect_film": "O at 1.91, 1.93, 1.95 and 2.01 Å; nearest metal In at 2.99 Å", "moved_from_there_Å": 0.15, "spin_in_s,_p_and_d": {"r²SCAN": "0.005 0.023 0.023", "LAK": "0.003 0.022 0.024", "HSE06": "0.007 0.025 0.018"}, "isotropic_coupling_MHz": {"r²SCAN": 19.5, "LAK": 10.0, "HSE06": 25.9}, "principal_values_MHz": {"r²SCAN": [10.2, 17.1, 31.2], "LAK": [0.3, 7.3, 22.5], "HSE06": [17.3, 22.9, 37.6]}}, {"nucleus": "¹¹⁵In of atom 22", "neighbours": "O at 2.13, 2.14, 2.15, 2.18, 2.25 and 2.33 Å; nearest metal In at 3.22 Å", "from_the_defect_Å": 5.32, "in_the_perfect_film": "O at 2.09, 2.10, 2.14, 2.23, 2.33 and 2.34 Å; nearest metal Ga at 3.35 Å", "moved_from_there_Å": 0.11, "spin_in_s,_p_and_d": {"r²SCAN": "0.003 0.003 0.002", "LAK": "0.003 0.003 0.002", "HSE06": "0.003 0.003 0.002"}, "isotropic_coupling_MHz": {"r²SCAN": 79.6, "LAK": 72.2, "HSE06": 76.0}, "principal_values_MHz": {"r²SCAN": [75.0, 75.7, 88.0], "LAK": [67.4, 68.0, 81.0], "HSE06": [71.4, 71.9, 84.7]}}, {"nucleus": "¹¹⁵In of atom 29", "neighbours": "O at 2.16, 2.17, 2.20, 2.21, 2.28 and 2.29 Å; nearest metal Zn at 3.09 Å", "from_the_defect_Å": 4.8, "in_the_perfect_film": "O at 2.14, 2.20, 2.21, 2.24, 2.25 and 2.26 Å; nearest metal Zn at 3.01 Å", "moved_from_there_Å": 0.12, "spin_in_s,_p_and_d": {"r²SCAN": "0.001 0.001 0.001", "LAK": "0.001 0.001 0.001", "HSE06": "0.001 0.001 0.001"}, "isotropic_coupling_MHz": {"r²SCAN": 31.8, "LAK": 24.3, "HSE06": 26.7}, "principal_values_MHz": {"r²SCAN": [30.1, 30.5, 34.8], "LAK": [22.6, 23.0, 27.4], "HSE06": [25.1, 25.4, 29.6]}}], "ESR_pattern's_standard_deviation_mT": {"whole": {"r²SCAN": 89.4, "LAK": 92.5, "HSE06": 92.5}, "without_the_nucleus_that_adds_most": {"r²SCAN": 9.5, "LAK": 8.4, "HSE06": 8.8}}, "run_times": ["r²SCAN single point with spin, and hyperfine couplings, in VASP (170 atoms): 2,066 s on 16 vCPUs (AMD EPYC).", "LAK single point with spin, and hyperfine couplings, in VASP (170 atoms): 1,457 s on 16 vCPUs (Intel Xeon).", "HSE06 single point with spin, and hyperfine couplings, in VASP (170 atoms): 3,323 s on 32 vCPUs (AMD EPYC)."]}